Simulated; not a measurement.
{"formula": "Ba3Sc2WO9", "space_group": "P-3m1", "property": "surface energy and band edges", "of": {"face": "(1 0 -1 1)", "terminations": ["ScO2, with BaO at 0.65 Å beneath it as cut", "BaO, with ScO2 at 0.76 Å beneath it as cut"]}, "method": {"name": "r²SCAN on a slab, with HSE06 for the band edges that are marked so", "program": "dft", "known_error": "In our tests on ten faces, ionisation energies were on average 0.4 eV off in HSE06 and 0.8 in r²SCAN, and up to 1.1 and 1.7 too low (MgO), and seven faces' affinities 0.3 and 0.4 eV off on average, and up to 0.9 and 1.2; the surface energy is untested."}, "notes": ["The band edges are the crystal's own, and leave out the face's states in the gap, which either side may hold.", "The cut breaks 23.6 Ba–O (2.86 to 2.96 Å) and 9.8 Sc–O (2.02 to 2.23 Å) bonds per nm², for the two new faces together.", "The slab's two sides differ, so its energy and stress are their means, and any pair of numbers is in the order of the terminations.", "The slab is bare and stoichiometric. A learned potential (PET-OMat) chose its cut and starting positions, from which r²SCAN relaxed it, with its middle held. A reconstruction may have been missed.", "The values leave out spin–orbit coupling.", "The remaining notes are on the crystal's structure and ground state.", "The gap in r²SCAN is typically 20 to 30% too narrow, by our tests."], "caution": "Some of these results are doubtful; see the notes after them.", "structure": {"cell": {"a": 5.823, "c": 7.149}, "sites": [["Ba", "1a", 0, 0, 0], ["Ba", "2d", "1/3", "2/3", 0.3243], ["Sc", "2d", "1/3", "2/3", 0.8431], ["W", "1b", 0, 0, 0.5], ["O", "3e", 0.5, 0, 0], ["O", "6i", 0.157, 0.843, 0.6546]], "relaxed_in": "r²SCAN", "starting_structure": "a calculated one, made by putting other elements into a structure from the Materials Project or the Crystallography Open Database and relaxing it with the learned potential PET-OMat", "slab": {"atoms": 75, "thickness_A": 20.6, "surface_cell": {"a": 5.82, "b": 9.22, "gamma": 71.6}}}, "values": {"mean_surface_energy_J_per_m2": 1.32, "ionisation_energy_eV": [4.36, 5.44], "electron_affinity_eV": [1.46, 2.54], "ionisation_energy_hse06_eV": [4.97, 6.13], "electron_affinity_hse06_eV": [1.11, 2.26], "filled_surface_states_above_valence_top_eV": 0.34, "mean_tensile_surface_stress_averaged_over_directions_N_per_m": 0.1, "outer_atoms_move_out_from_slab_middle_A": [{"Sc": -0.26, "O": -0.15}, {"Ba": 0.01, "O": 0.61}]}, "ground_state": {"method": "r²SCAN", "program": "dft", "energy_above_hull_meV_per_atom": 0, "magnetic_order": "none"}, "notes_on_the_results": {"notes": ["Relaxing moves O atoms by up to 1.0 Å, so the values are of a face that has rearranged, and may no longer end as it was cut.", "Another cut of this face gives 1.34 J/m²."]}, "run_times": {"this_property": ["The learned potential PET-OMat, first guess at the structure, which DFT may not use (15 atoms): 9 s on 4 vCPUs (AMD EPYC).", "The learned potential PET-OMat, screening and relaxations of candidate slabs, 3 runs (at most 128 atoms): from 91 s (1 face) to 11 min (12 faces) on 16 vCPUs, summing to 15 min.", "r²SCAN single point, 4 runs (16 k-points, cell with vacuum): from 15 s (45 atoms) to 66 s (75 atoms) on 16 vCPUs, summing to 2.9 min.", "r²SCAN single point, 4 runs: from 8 s (15 atoms, 60 k-points) to 29 s (30 atoms, 48 k-points) on 4 vCPUs, summing to 69 s.", "r²SCAN relaxation in a fixed cell (45 atoms, 9 k-points, cell with vacuum, 8 steps): 22 s on 16 vCPUs (AMD EPYC).", "r²SCAN relaxation in a fixed cell (75 atoms, 9 k-points, cell with vacuum, 8 steps): 6 s on one H100 GPU.", "r²SCAN single point with band energies, 4 runs (cell with vacuum): from 87 s (75 atoms, 16 k-points, bands at 18 k-points) to 3.8 min (150 atoms, 8 k-points, bands at 18 k-points) on 16 vCPUs, summing to 9.4 min.", "r²SCAN single point with band energies (15 atoms, 4×4×4 k-mesh, bands at 1 k-point): 8 s on 4 vCPUs (AMD EPYC).", "HSE06 single point, 5 runs: from 12 s (15 atoms, 4×4×4 k-mesh) to 2.5 min (90 atoms, 3 k-points, cell with vacuum) on 16 vCPUs, summing to 6.8 min.", "r²SCAN single point, 9 runs (cell with vacuum): from 12 s (45 atoms, 12 k-points) to 98 s (150 atoms, 8 k-points) on 16 vCPUs, summing to 5.2 min.", "r²SCAN single point (45 atoms, 6 k-points, cell with vacuum): 28 s on 4 vCPUs (AMD EPYC).", "r²SCAN relaxation in a fixed cell, 6 runs (cell with vacuum): from 27 s (45 atoms, 9 k-points, 7 steps) to 2.0 min (150 atoms, 3 k-points, 8 steps) on 16 vCPUs, summing to 5.2 min.", "r²SCAN single point with band energies (15 atoms, 36 k-points, bands at 1 k-point): 6 s on 4 vCPUs (Intel Xeon 6975P-C).", "Together these used 12 vCPU-hours and 6 s of an H100.", "These runs were for 4 cuts of its faces together."]}}